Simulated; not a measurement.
{"step": "Al(N(CH3)2)(Cp)* → Al(Cp)* + N(CH3)2*", "abbreviations": {"Cp": "cyclopentadienyl, C5H5"}, "face": "NiAl(110)", "about": "Part of a network of reactions for the thermal atomic layer deposition of NiAl on itself. The slab was cut from the crystal at rev-vdW-DF2's lattice (a = 2.881 Å), and is 6.2 Å thick, with its lowest 50% of atoms held and Al and Ni outermost. In rev-vdW-DF2 it had the lowest surface energy of 8 endings of 5 low-index faces that aren't polar, each in its smallest cell, at chemical potentials midway between those of the film's equilibria with its two neighbouring solids. In rev-vdW-DF2's tests of this slab with Cl, CO and an adatom, a finer k-mesh than the energies' moved an energy of adsorption by up to 0.02 eV (1.2%), a wider cell (where the site was the same) by 0.01 eV (1.1%), and more held layers by 0.04 eV (2.9%), where the percentages are of those energies' mean size.", "method": "Plane-wave PAW DFT in our DFT code. rev-vdW-DF2 made the structures and vibrations, from starts that learned potentials proposed, and r²SCAN+rVV10, optB88-vdW and RPBE are single points on those structures. optB88-vdW is close kin to rev-vdW-DF2, so their agreement shows little, and RPBE has no dispersion, so it binds large fragments too weakly. A star marks what is adsorbed. Each fragment is alone in its cell on a clean face, where a film that grows is crowded and rough. Energies are electronic, with no zero-point energy unless they say so. The slab is Al32Ni32, with its lowest 32 atoms held, in a cell of 0.94 nm² by 25 Å, with a dipole correction. Its k-mesh is 2×2 shifted for structures and 3×3 for energies, which are extrapolated from a Gaussian smearing of 0.2 eV. Each energy had a search for lower electronic states. rev-vdW-DF2's also tested for a magnet, and the other methods have spin only where it found one. Wavenumbers are with the slab held still, so by the reduced mass the stretch of a bond to one of its atoms is too low, by up to about half where that atom is much the lighter. Reactants and products are each at their lowest found, and apart, from runs that aren't among those timed here. Atoms count as bonded within 1.22 times the sum of their covalent radii plus 0.1 Å, and hollows of different stacking aren't told apart.", "search": "The learned potential PET-MAD began 18 scans and 40 guesses with the bonds half made, and refined the lowest, which it also tried at 24 other places. Another learned potential climbed from 32 copies of the lowest tops. DFT tried 2 of the lowest paths, and a lower one may exist. Moves between sites and conformers are taken to be faster than the step. One calculator jumped between all these structures, which is the likely cause of any warning on its trajectory's energy.", "known_errors": ["Against 15 barriers of small molecules on Ru, Rh, Ir and NiAl, derived from measurements (three are those of functionals that match molecular beams, one of them RPBE), the mean absolute error was 0.41 eV (46% of the mean size) in rev-vdW-DF2, 0.50 (55%) in r²SCAN+rVV10, 0.35 (39%) in optB88-vdW and 0.16 (18%) in RPBE. On average rev-vdW-DF2 put the 7 from the gas 0.56 eV (77%) too low, the 5 splittings on the surface 0.29 eV (31%) too low and the 3 recombinations 0.28 eV (22%) too high. In rev-vdW-DF2, 29 differences between them of over 0.2 eV (0.87 on average) were 58% off, and 86% had the right sign. So rev-vdW-DF2 missed our pass mark (0.2 eV and 25%, with differences under 50% off and 85% right in sign). RPBE met it. Trends between faces are barely tested. No measured case had a halogen, a precursor or a large ligand, or was on Mo or a silicide.", "In all 26 whole reactions that were checked against tabulated enthalpies (of metal halides, carbonyls and RuO₄), all four methods put the way from the gaseous precursor to the film too far uphill, by a mean 1.6 to 1.9 eV a molecule (47% to 57% of the mean size). Their spread doesn't show this error, and how it's shared among the steps is unknown.", "A random 162 steps were searched again on PET-MAD alone, about three times as hard and from another seed. In rev-vdW-DF2 its top was over 0.1 eV lower (about 14% of a typical barrier) in 24, and that much higher in 11. Only 10 of the lower ones were converged saddles that lead to the products, and those were at most 0.5 eV lower.", "As a test of the program alone, VASP made r²SCAN+rVV10 single points on the same structures for 1099 steps of smaller fragments without spin. Its barriers differed from our DFT code's by a mean 0.004 eV (0.6% of their mean size), and by at most 0.03."], "outcome": "The top is a saddle that was converged on DFT's forces, with a negative curvature along its mode. DFT relaxations from its two sides gave the structures before and after it. Those could stop at 0.05 eV/Å, so either may be a shelf and no true minimum.", "top_above_the_reactants_eV": {"rev-vdW-DF2": 0.7, "r²SCAN+rVV10": 0.74, "optB88-vdW": 0.72, "RPBE": 0.59, "range": "0.15 eV, 22% of their mean size (0.04 eV without RPBE)"}, "reaction_energy_eV": {"rev-vdW-DF2": 0.38, "r²SCAN+rVV10": 0.34, "optB88-vdW": 0.44, "RPBE": 0.17, "range": "0.27 eV, 81% of their mean size (0.10 eV without RPBE)", "signs": "agree"}, "rates": {"about": "By transition-state theory, at kT/h over the highest in free energy of the top and the two sides, with no tunnelling, diffusion or count of equivalent paths. Where two fragments meet, a constant is per site, and is to be multiplied by both coverages. The adsorbate's atoms vibrate harmonically on a rigid slab, with imaginary modes and those under 50 cm⁻¹ raised to that, which understates the entropy of what is loosely bound.", "°C": [200, 300, 400], "forward": {"rev-vdW-DF2_zero_point_change_to_the_top_eV": -0.02, "rev-vdW-DF2_prefactor_over_the_top_at_300_°C_per_s": "8.6e+12", "log10_rate_constant_per_s": {"rev-vdW-DF2": [5.7, 7.0, 7.9], "r²SCAN+rVV10": [5.3, 6.6, 7.6], "optB88-vdW": [5.5, 6.8, 7.8], "RPBE": [6.9, 8.0, 8.7], "range": [1.6, 1.4, 1.1], "range_without_RPBE": [0.4, 0.4, 0.3]}}, "backward": {"rev-vdW-DF2_zero_point_change_to_the_top_eV": -0.02, "rev-vdW-DF2_prefactor_over_the_top_at_300_°C_per_s": "4.1e+12", "log10_rate_constant_per_s": {"rev-vdW-DF2": [9.4, 10.0, 10.4], "r²SCAN+rVV10": [8.5, 9.2, 9.7], "optB88-vdW": [9.9, 10.4, 10.7], "RPBE": [8.4, 9.1, 9.7], "range": [1.5, 1.3, 1.0], "range_without_RPBE": [1.4, 1.2, 1.0]}}}, "in_rev-vdW-DF2": {"apart": {"Al(N(CH3)2)(Cp)*": "Al to 2 Al and 2 Ni; N to 1 Al", "Al(Cp)*": "Al to 2 Al and 2 Ni", "N(CH3)2*": "N to 2 Al"}, "along_the_path": {"before": {"eV_against_the_top_on_the_structures_mesh": -0.72, "parting_Al1–N6_Å": 1.95, "bonded": "Al to 2 Al and 2 Ni; N to 1 Al"}, "top": {"eV_against_the_top_on_the_structures_mesh": 0.0, "parting_Al1–N6_Å": 2.98, "bonded": "Al to 2 Al and 2 Ni; N to 1 Al"}, "after": {"eV_against_the_top_on_the_structures_mesh": -0.08, "parting_Al1–N6_Å": 3.92, "bonded": "Al to 2 Al and 2 Ni; N to 1 Al"}}, "at_the_top": {"bonds_to_the_slab_Å": {"Al1–Ni(s)": [2.31, 2.67], "Al1–Al(s)": [2.89, 2.98], "N6–Al(s)": [1.91]}, "own_bonds_Å": {"C2–N6": 1.46, "N6–C7": 1.46, "Al1–C11": 2.37, "Al1–C13": 2.39, "C11–C13": 1.42, "Al1–C15": 2.27, "C13–C15": 1.42, "Al1–C17": 2.19, "C15–C17": 1.43, "Al1–C19": 2.24, "C11–C19": 1.43, "C17–C19": 1.43}, "bader_charge_e": 0.04, "bader_charges_e": {"Al1": 1.56, "C2": 0.32, "N6": -1.32, "C7": 0.33, "C11": -0.18, "C13": -0.15, "C15": -0.23, "C17": -0.26, "C19": -0.25}, "work_function_eV": {"clean": 4.89, "with_it": 3.94}, "d_band_centre_of_the_bonded_atoms_when_clean_eV": -1.53, "largest_move_of_a_slab_atom_Å": 0.35, "wavenumbers_cm-1": "100i 47 49 51 71 117 123 141 157 195 217 229 239 256 280 313 445 492 585 595 780 787 809 835 840 870 885 914 999 1002 1030 1048 1055 1063 1104 1117 1130 1202 1243 1337 1342 1378 1399 1402 1411 1417 1419 1433 1450 2826 2832 2874 2877 2940 2942 3121 3136 3143 3147 3166", "structure_Å": "Al1 0.00 0.00 1.91; C2 -0.96 -3.31 3.00; H3 -1.86 -2.92 2.50; H4 -0.92 -2.91 4.03; H5 -1.08 -4.41 3.09; N6 0.24 -2.95 2.25; C7 1.43 -3.40 2.95; H8 1.47 -4.51 3.04; H9 2.34 -3.07 2.42; H10 1.46 -3.00 3.98; C11 -1.12 1.48 3.38; H12 -2.00 2.05 3.08; C13 0.22 1.92 3.31; H14 0.56 2.89 2.94; C15 1.07 0.85 3.72; H16 2.16 0.87 3.75; C17 0.24 -0.26 4.07; H18 0.58 -1.22 4.44; C19 -1.12 0.13 3.84; H20 -1.99 -0.50 3.99; Al(s) 1.93 -0.83 -0.07; Al(s) -1.55 1.60 -0.07; Ni(s) -0.66 -0.74 -0.18; Ni(s) 0.97 1.47 -0.10; Al(s) 0.18 -3.11 0.35"}}, "run_times": ["a search for a fragment's poses with the learned potential PET-MAD (84 atoms): 769 s on 16 vCPUs (AMD EPYC).", "a search for a step's saddles with the learned potential PET-MAD (84 atoms): 951 s on 16 vCPUs (AMD EPYC).", "rev-vdW-DF2 search for a saddle and its ends in our DFT code, with the learned potential PET-MAD choosing the steps (84 atoms): 469 s on 16 vCPUs (AMD EPYC).", "rev-vdW-DF2 relaxation of a slab in our DFT code (64 atoms): 23 s on 16 vCPUs (AMD EPYC).", "rev-vdW-DF2 single point on a slab in our DFT code, with a search for lower electronic states, 3 runs (64 to 84 atoms): 12 to 235 s each on 16 vCPUs (AMD EPYC).", "r²SCAN+rVV10 single point on a slab in our DFT code, with a search for lower electronic states, 2 runs (64 to 84 atoms): 68 to 162 s each on 16 vCPUs (AMD EPYC).", "optB88-vdW single point on a slab in our DFT code, with a search for lower electronic states, 2 runs (64 to 84 atoms): 25 to 52 s each on 16 vCPUs (AMD EPYC).", "RPBE single point on a slab in our DFT code, with a search for lower electronic states, 2 runs (64 to 84 atoms): 17 to 43 s each on 16 vCPUs (AMD EPYC).", "searches for saddles and their ends with a learned potential, and not DFT (84 atoms): 24 s on one shared H100.", "rev-vdW-DF2 force constants of an adsorbate by finite differences in our DFT code, 4 runs (84 atoms): 418 to 440 s each on 16 vCPUs (AMD EPYC)."]}